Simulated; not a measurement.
{"fragment": "SiI3N(CH3)2", "formula": "SiC2H6NI3", "face": "ScSi(010)", "about": "Part of a network of reactions for the thermal atomic layer deposition of ScSi on itself. The slab was cut from the crystal at rev-vdW-DF2's lattice (a = 3.975, b = 9.870, c = 3.658 Å), and is 7.6 Å thick, with its lowest 50% of atoms held and Sc and Si outermost. In rev-vdW-DF2 it had the lowest surface energy of 26 endings of 9 low-index faces that aren't polar, each in its smallest cell, at chemical potentials midway between those of the film's equilibria with its two neighbouring solids. In rev-vdW-DF2's tests of this slab with Cl, CO and an adatom, a finer k-mesh than the energies' moved an energy of adsorption by up to 0.01 eV (0.6%), a wider cell (where the site was the same) by 0.007 eV (0.3%), and more held layers by 0.02 eV (1.1%), where the percentages are of those energies' mean size. Its low work function can bring the program's warning of density in the vacuum, but 7.5 Å more vacuum moved the energies of HN(CH₃)₂, CH₃ and Br by at most 0.001 eV (0.1% of their binding).", "method": "Plane-wave PAW DFT. rev-vdW-DF2 made the structures and vibrations, from starts that learned potentials proposed, and r²SCAN+rVV10, optB88-vdW and RPBE are single points on those structures. optB88-vdW is close kin to rev-vdW-DF2, so their agreement shows little, and RPBE has no dispersion, so it binds large fragments too weakly. A star marks what is adsorbed. Each fragment is alone in its cell on a clean face, where a film that grows is crowded and rough. Energies are electronic, with no zero-point energy unless they say so. The slab is Sc32Si32, with its lowest 32 atoms held, in a cell of 1.16 nm² by 27.5 Å, with a dipole correction. Its k-mesh is 2×2 shifted for structures and 3×3 for energies, which are extrapolated from a Gaussian smearing of 0.2 eV. Each energy had a search for lower electronic states. rev-vdW-DF2's also tested for a magnet, and the other methods have spin only where it found one. Free molecules and solids were relaxed in rev-vdW-DF2 too, in cells and meshes of their own, and each method has one cutoff for them and the slab. Atoms count as bonded within 1.22 times the sum of their covalent radii plus 0.1 Å, and hollows of different stacking aren't told apart. Wavenumbers are with the slab held still, so by the reduced mass the stretch of a bond to one of its atoms is too low, by up to about half where that atom is much the lighter.", "search": "The learned potential PET-MAD relaxed 112 starts, which were made by bringing the free molecule down onto the face, so a form that lies behind a barrier isn't among them. It then tried 96 changes to the lowest. Another learned potential relaxed 144 more starts. DFT relaxed 5 of the proposed structures.", "known_errors": ["Against 9 binding energies of H, O and small molecules on Ru, Rh and Ir, derived from measurements, the mean absolute error was 0.33 eV (29% of the mean size) in rev-vdW-DF2, 0.49 (43%) in r²SCAN+rVV10, 0.33 (29%) in optB88-vdW and 0.29 (25%) in RPBE. In rev-vdW-DF2, all of them were too strong. RPBE's error is mostly that of NH₃ and two alkanes, which it binds too weakly or not at all. In rev-vdW-DF2, 7 differences between them of over 0.2 eV (0.61 on average) were 25% off, and 100% had the right sign. So rev-vdW-DF2 missed our pass mark (0.2 eV and 25%, with differences under 50% off and 85% right in sign). Trends between faces are barely tested. No measured case had a halogen, a precursor or a large ligand, or was on Mo or a compound.", "A random 75 early fragments were searched again, about three times as hard and from another seed. In rev-vdW-DF2 that found a state over 0.1 eV lower (3% of a mean formation energy) in 6 of them, by at most 0.8 eV. The larger ones among them had had about 50 to 65 starts on PET-MAD, where later ones have 112."], "first_starts_that_became_something_else_on_PET-MAD": {"SiN(CH3)2* + 3 I*": 73, "SiIN(CH3)2* + 2 I*": 17, "SiI2N(CH3)2* + I*": 11}, "outcome": "No minimum was found in which it stays whole. In rev-vdW-DF2 the lowest of its starts relaxed to SiN(CH3)2* + 3 I*.", "run_times": ["a search for a fragment's poses with the learned potential PET-MAD (77 atoms): 989 s on 16 vCPUs (Intel Xeon).", "relaxations with a learned potential, and not DFT (77 atoms): 15 s on one shared H100.", "rev-vdW-DF2 relaxation of a slab, 6 runs (64 to 77 atoms): 66 to 1,428 s each on 16 vCPUs (AMD EPYC, Intel Xeon).", "rev-vdW-DF2 single point on a slab, with a search for lower electronic states, 2 runs (64 atoms): 44 to 457 s each on 16 vCPUs (Intel Xeon).", "r²SCAN+rVV10 single point on a slab, with a search for lower electronic states (64 atoms): 309 s on 16 vCPUs (Intel Xeon).", "optB88-vdW single point on a slab, with a search for lower electronic states (64 atoms): 57 s on 16 vCPUs (Intel Xeon).", "RPBE single point on a slab, with a search for lower electronic states (64 atoms): 38 s on 16 vCPUs (AMD EPYC)."]}